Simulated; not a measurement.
{"material": "CuPd(110) on Sr-ended SrVO₃(001) (cubic perovskite structure)", "family": "metal films on metallic oxides", "design": {"metal": "CuPd(110)", "substrate": "SrVO3(001):Sr"}, "interface": "CuPd(110) on Sr-ended SrVO₃(001) (cubic perovskite structure)", "metal_structure": "caesium chloride", "model": "A clean film on a clean face, at 0 K. It is strained to a common cell with at least six of its atoms to a layer, and never to a smaller one or a multiple of that, even where the two lattices match, so it usually meets the face at many different sites. The work of adhesion is the work to part them, or twice the metal's surface energy if that is less. The contact angle follows from it by the Young–Dupré equation.", "method": "r²SCAN+rVV10 with PAW at 450 eV, in the DFT code. The learned potential PET-MAD searched for the face's reconstruction and the film's placing, and DFT relaxed the lowest that it found, with the ceramic's lower half held and the film's outer layers rigid. There is no dipole correction. Each material's crystal and surface energy, and an insulator's band edges, were calculated once beforehand, and aren't among this design's timed runs.", "check_against_measurements": {"summary": "No measurement of wetting was found for these crystals, so the values are unchecked. On insulating oxides and halides, the same method's changes were 0.73 J/m² off, against 0.84 for predicting none.", "properties": {}}, "warnings": ["This face's ending names its highest atoms, or an ionic crystal's highest cation, which needn't make up its whole outer plane.", "The film is perfectly ordered, and none of its elements is let gather at a face. Its contact angle is only formal."], "caution": "Some of these results are doubtful; see the notes after them.", "work_of_adhesion_J_per_m2": 1.3, "work_to_part_J_per_m2": 1.3, "work_to_part_before_sides_relax_J_per_m2": 1.63, "work_to_part_by_PET_MAD_J_per_m2": 0.92, "given_back_as_sides_relax_J_per_m2": {"film": 0.01, "ceramic": 0.31}, "contact_angle_degrees": 109, "metal_surface_energy_J_per_m2": 1.95, "ceramic_surface_energy_mean_of_both_faces_J_per_m2": 1.51, "first_layer_above_highest_ceramic_atom_angstrom": 2.93, "first_layer_to_nearest_ceramic_atom": {"Cu–Sr": {"least_angstrom": 3.05, "mean_angstrom": 3.33, "film_atoms": 6, "film_atoms_near_the_least": 3, "near_means_within_angstrom": 0.35}, "Cu–O": {"least_angstrom": 3.15, "mean_angstrom": 3.4, "film_atoms": 6, "film_atoms_near_the_least": 4, "near_means_within_angstrom": 0.35}, "Cu–V": {"least_angstrom": 4.88, "mean_angstrom": 5.06, "film_atoms": 6, "film_atoms_near_the_least": 5, "near_means_within_angstrom": 0.35}, "Pd–Sr": {"least_angstrom": 3.07, "mean_angstrom": 3.31, "film_atoms": 6, "film_atoms_near_the_least": 5, "near_means_within_angstrom": 0.35}, "Pd–O": {"least_angstrom": 2.92, "mean_angstrom": 3.4, "film_atoms": 6, "film_atoms_near_the_least": 2, "near_means_within_angstrom": 0.35}, "Pd–V": {"least_angstrom": 4.71, "mean_angstrom": 5.06, "film_atoms": 6, "film_atoms_near_the_least": 2, "near_means_within_angstrom": 0.35}}, "in_the_top_angstrom_of_a_cell_of_the_bare_face": "1 O and 1 Sr", "area_angstrom2": 72.9, "film_principal_strains": [0.0176, -0.0406], "angle_as_laid_between_film_shortest_in_plane_bond_and_face_shortest_repeat_degrees": 7.1, "k_mesh": [3, 3, 1], "crystals": ["SrVO₃ is indexed in Pm-3m, with a = 3.818 Å, as DFT relaxed it. It started from the Crystallography Open Database's entry 1512117, which PET-MAD relaxed first.", "CuPd is indexed in Pm-3m, with a = 2.966 Å, as DFT relaxed it. It started from the Crystallography Open Database's entry 9008813, which PET-MAD relaxed first."], "structure_relaxed_by_PET_MAD": {"cell_angstrom": [[3.818, 7.636, 0.0], [-7.636, 3.818, 0.0], [0.0, 0.0, 29.919]], "elements": ["Sr", "Sr", "Sr", "Sr", "Sr", "O", "O", "O", "O", "O", "V", "V", "V", "V", "V", "O", "O", "O", "O", "O", "O", "O", "O", "O", "O", "Sr", "Sr", "Sr", "Sr", "Sr", "O", "O", "O", "O", "O", "V", "V", "V", "V", "V", "O", "O", "O", "O", "O", "O", "O", "O", "O", "O", "Sr", "Sr", "Sr", "Sr", "Sr", "O", "O", "O", "O", "O", "V", "V", "V", "V", "V", "O", "O", "O", "O", "O", "O", "O", "O", "O", "O", "Pd", "Pd", "Pd", "Pd", "Pd", "Pd", "Cu", "Cu", "Cu", "Cu", "Cu", "Cu", "Pd", "Pd", "Pd", "Pd", "Pd", "Pd", "Cu", "Cu", "Cu", "Cu", "Cu", "Cu", "Pd", "Pd", "Pd", "Pd", "Pd", "Pd", "Cu", "Cu", "Cu", "Cu", "Cu", "Cu", "Pd", "Pd", "Pd", "Pd", "Pd", "Pd", "Cu", "Cu", "Cu", "Cu", "Cu", "Cu"], "positions_angstrom": [[-3.823, 3.832, 15.073], [-3.827, 7.623, 15.075], [-3.835, 11.449, 15.087], [0.008, 3.832, 15.085], [-0.009, 7.645, 15.068], [-1.904, 1.915, 14.985], [-1.907, 5.729, 14.988], [-1.912, 9.546, 15.003], [-5.734, 5.724, 14.984], [1.91, 5.726, 14.982], [-1.911, 1.913, 13.2], [-1.912, 5.727, 13.199], [-1.915, 9.55, 13.205], [-5.736, 5.73, 13.197], [1.905, 5.73, 13.194], [-0.002, 9.547, 13.143], [-3.819, 5.728, 13.139], [-3.817, 9.548, 13.138], [-0.002, 1.91, 13.13], [-0.0, 5.728, 13.136], [-1.913, 3.821, 13.134], [-1.912, 7.639, 13.14], [-5.728, 3.816, 13.139], [-5.728, 7.635, 13.132], [1.905, 7.638, 13.136], [-3.821, 3.818, 11.221], [-3.818, 7.636, 11.223], [-0.002, 0.0, 11.221], [-0.003, 3.819, 11.221], [-0.003, 7.638, 11.221], [-1.912, 1.911, 11.219], [-1.909, 5.73, 11.22], [-1.908, 9.545, 11.222], [-5.727, 5.723, 11.22], [1.909, 5.728, 11.219], [-1.909, 1.909, 9.314], [-1.909, 5.727, 9.314], [-1.909, 9.545, 9.314], [-5.727, 5.727, 9.314], [1.909, 5.727, 9.314], [-3.818, 1.909, 9.314], [-3.818, 5.727, 9.314], [-3.818, 9.545, 9.314], [0.0, 1.909, 9.314], [0.0, 5.727, 9.314], [-1.909, 3.818, 9.314], [-1.909, 7.636, 9.314], [-5.727, 3.818, 9.314], [1.909, 3.818, 9.314], [1.909, 7.636, 9.314], [-3.815, 3.817, 7.322], [-3.815, 7.635, 7.322], [-7.633, 3.817, 7.322], [0.003, 3.817, 7.322], [0.003, 7.635, 7.322], [-1.907, 1.906, 7.396], [-1.907, 5.724, 7.396], [-1.907, 9.542, 7.396], [-5.725, 5.724, 7.396], [1.91, 5.724, 7.396], [-1.907, 1.912, 5.61], [-1.907, 5.73, 5.61], [-1.907, 9.548, 5.61], [-5.725, 5.73, 5.61], [1.911, 5.73, 5.61], [-3.812, 1.912, 5.5], [-3.812, 5.73, 5.5], [-3.812, 9.548, 5.5], [0.006, 1.912, 5.5], [0.006, 5.73, 5.5], [-1.897, 3.811, 5.5], [-1.897, 7.629, 5.5], [-5.715, 3.811, 5.5], [-5.715, 7.629, 5.5], [1.92, 7.629, 5.5], [0.635, 8.633, 18.041], [2.526, 12.454, 17.987], [-1.919, 9.903, 17.893], [-0.013, 13.727, 18.04], [-4.479, 11.189, 18.095], [-2.537, 14.998, 18.029], [0.301, 11.177, 18.115], [-1.607, 7.366, 18.023], [-2.236, 12.451, 17.98], [-4.139, 8.654, 18.064], [-4.774, 13.728, 17.978], [-6.696, 9.899, 17.979], [1.59, 10.524, 20.192], [-0.332, 6.719, 20.168], [-0.983, 11.825, 20.195], [-2.879, 7.966, 20.192], [-3.518, 13.066, 20.162], [-5.43, 9.273, 20.185], [-0.68, 9.283, 20.125], [1.266, 13.061, 20.159], [-3.153, 10.498, 20.135], [-1.297, 14.361, 20.174], [-5.761, 11.812, 20.198], [-3.84, 15.626, 20.141], [0.622, 8.626, 22.322], [2.53, 12.444, 22.322], [-1.924, 9.899, 22.322], [-0.015, 13.717, 22.322], [-4.469, 11.172, 22.322], [-2.56, 14.989, 22.322], [0.304, 11.172, 22.322], [-1.605, 7.354, 22.322], [-2.242, 12.444, 22.322], [-4.151, 8.626, 22.322], [-4.787, 13.717, 22.322], [-6.696, 9.899, 22.322], [1.576, 10.535, 24.419], [-0.333, 6.717, 24.419], [-0.969, 11.808, 24.419], [-2.878, 7.99, 24.419], [-3.514, 13.08, 24.419], [-5.423, 9.263, 24.419], [-0.651, 9.263, 24.419], [1.258, 13.08, 24.419], [-3.196, 10.535, 24.419], [-1.287, 14.353, 24.419], [-5.741, 11.808, 24.419], [-3.832, 15.626, 24.419]]}, "structure_relaxed_by_DFT": {"cell_angstrom": [[3.818, 7.636, 0.0], [-7.636, 3.818, 0.0], [0.0, 0.0, 29.919]], "elements": ["Sr", "Sr", "Sr", "Sr", "Sr", "O", "O", "O", "O", "O", "V", "V", "V", "V", "V", "O", "O", "O", "O", "O", "O", "O", "O", "O", "O", "Sr", "Sr", "Sr", "Sr", "Sr", "O", "O", "O", "O", "O", "V", "V", "V", "V", "V", "O", "O", "O", "O", "O", "O", "O", "O", "O", "O", "Sr", "Sr", "Sr", "Sr", "Sr", "O", "O", "O", "O", "O", "V", "V", "V", "V", "V", "O", "O", "O", "O", "O", "O", "O", "O", "O", "O", "Pd", "Pd", "Pd", "Pd", "Pd", "Pd", "Cu", "Cu", "Cu", "Cu", "Cu", "Cu", "Pd", "Pd", "Pd", "Pd", "Pd", "Pd", "Cu", "Cu", "Cu", "Cu", "Cu", "Cu", "Pd", "Pd", "Pd", "Pd", "Pd", "Pd", "Cu", "Cu", "Cu", "Cu", "Cu", "Cu", "Pd", "Pd", "Pd", "Pd", "Pd", "Pd", "Cu", "Cu", "Cu", "Cu", "Cu", "Cu"], "positions_angstrom": [[-3.822, 3.823, 15.046], [-3.819, 7.625, 15.051], [-3.823, 11.45, 15.058], [0.003, 3.824, 15.061], [-0.004, 7.641, 15.047], [-1.896, 1.914, 14.966], [-1.903, 5.726, 14.969], [-1.912, 9.549, 14.982], [-5.734, 5.715, 14.967], [1.898, 5.731, 14.964], [-1.908, 1.91, 13.18], [-1.908, 5.725, 13.179], [-1.913, 9.547, 13.181], [-5.732, 5.727, 13.179], [1.907, 5.728, 13.18], [-0.001, 9.546, 13.136], [-3.819, 5.726, 13.131], [-3.82, 9.545, 13.132], [-0.0, 1.91, 13.12], [-0.002, 5.727, 13.12], [-1.911, 3.819, 13.124], [-1.912, 7.637, 13.134], [-5.728, 3.816, 13.126], [-5.727, 7.634, 13.13], [1.907, 7.637, 13.124], [-3.818, 3.818, 11.219], [-3.818, 7.635, 11.22], [-0.001, -0.0, 11.218], [-0.001, 3.818, 11.218], [-0.001, 7.637, 11.219], [-1.912, 1.91, 11.223], [-1.912, 5.729, 11.224], [-1.909, 9.543, 11.229], [-5.725, 5.727, 11.224], [1.91, 5.726, 11.223], [-1.909, 1.909, 9.314], [-1.909, 5.727, 9.314], [-1.909, 9.545, 9.314], [-5.727, 5.727, 9.314], [1.909, 5.727, 9.314], [-3.818, 1.909, 9.314], [-3.818, 5.727, 9.314], [-3.818, 9.545, 9.314], [0.0, 1.909, 9.314], [0.0, 5.727, 9.314], [-1.909, 3.818, 9.314], [-1.909, 7.636, 9.314], [-5.727, 3.818, 9.314], [1.909, 3.818, 9.314], [1.909, 7.636, 9.314], [-3.815, 3.817, 7.322], [-3.815, 7.635, 7.322], [-7.633, 3.817, 7.322], [0.003, 3.817, 7.322], [0.003, 7.635, 7.322], [-1.907, 1.906, 7.396], [-1.907, 5.724, 7.396], [-1.907, 9.542, 7.396], [-5.725, 5.724, 7.396], [1.91, 5.724, 7.396], [-1.907, 1.912, 5.61], [-1.907, 5.73, 5.61], [-1.907, 9.548, 5.61], [-5.725, 5.73, 5.61], [1.911, 5.73, 5.61], [-3.812, 1.912, 5.5], [-3.812, 5.73, 5.5], [-3.812, 9.548, 5.5], [0.006, 1.912, 5.5], [0.006, 5.73, 5.5], [-1.897, 3.811, 5.5], [-1.897, 7.629, 5.5], [-5.715, 3.811, 5.5], [-5.715, 7.629, 5.5], [1.92, 7.629, 5.5], [0.623, 8.621, 18.013], [2.527, 12.454, 17.966], [-1.921, 9.902, 17.88], [-0.013, 13.72, 18.007], [-4.471, 11.182, 18.048], [-2.552, 14.985, 18.009], [0.308, 11.169, 18.071], [-1.616, 7.362, 18.007], [-2.231, 12.446, 17.966], [-4.149, 8.64, 18.041], [-4.797, 13.725, 17.97], [-6.682, 9.887, 17.97], [1.582, 10.523, 20.141], [-0.329, 6.724, 20.113], [-0.977, 11.822, 20.136], [-2.881, 7.97, 20.14], [-3.516, 13.07, 20.106], [-5.429, 9.269, 20.135], [-0.683, 9.281, 20.093], [1.268, 13.066, 20.123], [-3.158, 10.506, 20.101], [-1.291, 14.357, 20.135], [-5.75, 11.809, 20.149], [-3.845, 15.628, 20.111], [0.622, 8.626, 22.267], [2.53, 12.444, 22.267], [-1.924, 9.899, 22.267], [-0.015, 13.716, 22.267], [-4.469, 11.171, 22.267], [-2.56, 14.989, 22.267], [0.304, 11.171, 22.267], [-1.605, 7.353, 22.267], [-2.242, 12.444, 22.267], [-4.151, 8.626, 22.267], [-4.787, 13.716, 22.267], [-6.696, 9.898, 22.267], [1.576, 10.535, 24.364], [-0.333, 6.717, 24.364], [-0.969, 11.808, 24.364], [-2.878, 7.99, 24.364], [-3.514, 13.08, 24.364], [-5.423, 9.262, 24.364], [-0.651, 9.262, 24.364], [1.258, 13.08, 24.364], [-3.196, 10.535, 24.364], [-1.287, 14.353, 24.364], [-5.741, 11.808, 24.364], [-3.832, 15.625, 24.364]]}, "notes_on_the_results": {"known_limit": "There is no Hubbard U, and no spin unless the metal is a magnet, so the oxide's metal ions at the cut face may be poorly described. "}, "run_times": ["search of a film's placings with PET-MAD (123 atoms): 52 s on 16 vCPUs (Intel Xeon).", "r²SCAN+rVV10 relaxation of a slab, 5 runs (48 to 123 atoms): 39 to 216 s each on 16 vCPUs (AMD EPYC, Intel Xeon)."]}